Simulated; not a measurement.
{"film": "amorphous InGaZnO₄ (cooled at 270 K/ps)", "defect": "one added F", "series": "Added F atoms in amorphous InGaZnO₄ (cooled at 270 K/ps), from site to site", "method": "Plane-wave PAW DFT in our DFT code, at the one k-point (¼, ¼, ¼) and at the film's own fixed lattice. r²SCAN found the structures, with the middle of a smooth cutoff at 330 eV in the searches and then at 540 eV. HSE06, DD-PBE0 and HISS are single points at those structures, at 510 eV. DD-PBE0 has 1/ε∞ = 0.279 of exact exchange, by the film's calculated ε∞, and HISS is a double range-separated hybrid. An even number of electrons was relaxed without spin, and then tested for a lower magnetic state in r²SCAN, but not in the hybrids. \"HSE06, relaxed\" is no single point, but has each structure converged again in HSE06. At each charge DFT relaxed starting structures about the site. Where a first round of those gave a form of the wanted sort, with an even number of electrons, a learned potential proposed more. The lowest form of that sort was taken, which needn't be the lowest in the cell. Where hops were searched, it then settled, step by step, into any lower minimum that it reaches with its charge kept, either over less than 0.2 eV or, if that minimum is no hop away, by a way no higher than its lowest hop. The film wasn't annealed about it. Only the ion F⁻ was searched, between the film's atoms or in the place of an O that it pushes out. The first starts lay within about 3.5 Å of the chosen O, and were followed wherever they relaxed to. A formation energy has the Fermi level at the same method's conduction edge, counts F from ½F₂ at rest, and has Kumagai and Oba's correction for a charge's images. The edges are from a 2×2×2 mesh through Γ. Electrons that spread over more than a quarter of the atoms are the band's, and give no value. Atoms' charges and spins, lengths and harmonic wavenumbers are r²SCAN's, the last with all but the defect's own atoms held. A free energy adds the ideal gases, those atoms' modes and an O₂'s spin states, less the chosen O's three modes for each O of the film that those atoms include or replace, and no other change in the film's vibrations or edges. To see whether the glass itself had relaxed, each of r²SCAN's forms was undone and relaxed, which can miss a gain. A form one hop away wasn't, and may include one. It's the end of a hop that was recorded, and others may end lower. In, Ga and Zn count as bonded to O, F or N within 2.65, 2.35 and 2.5 Å, and to Cl within 0.35 more. Two anions are bonded within 2.1 Å, or 2.3 with Cl. A metal's count of O leaves out an added O₂. Its bond to O is broken or made if it passes that length by 0.15 Å on both sides. Coordinates are in Å from the middle of the defect's anions, or from the O that has most of a lone hole, as are a form's distances to the chosen site and to other forms. The film's change leaves out any atom that is added or taken out, with its bonds.", "film's_making": "The film is modelled by 8 cubic, periodic and stoichiometric cells of 168 atoms, with no surface and no hydrogen of their own. A learned potential cooled each from a melt, at 270 K/ps from 1,900 to 700 K, at no pressure. r²SCAN relaxed the cells to zero pressure, though a cube keeps a shear stress of about 1 GPa, and aged them: it put a vacancy (neutral, and +2) or a proton at each O, or a hydride beside each metal atom, relaxed, undid that and relaxed again, and kept any form that was over 0.04 eV lower with no O–O or metal–metal bond. A wider search can still find lower ones. A sputtered or ALD film isn't made so, and its structure may differ.", "known_errors": "At 30 sites of ten such defects in three compositions, r²SCAN's search was repeated with up to twice the starts and other random shakes. Of their 55 forms, 51 kept their energy within 0.05 eV. The other four differed by 0.3 to 0.5 eV (20 to 35% of r²SCAN's mean gap), two each way, so a search can miss a lower form. In cells four times as large, relaxed again in r²SCAN at the lower cutoff and with no new search, 55 formation energies moved by 0.13 eV, and 39 levels by 0.12 (root mean squares; both about 9% of that gap). Those of charged added O, of two holes and of two trapped electrons moved by up to 0.5. At the same structures, 16 r²SCAN levels differed in VASP by 0.04 eV, and 47 formation energies by 0.08 (root mean squares; 3 and 6% of that gap).", "lab_check": "No energy or level of this defect in an amorphous film was compared with a measurement, so those and their trends with composition are unchecked. In crystals, the enthalpies of making ZnF₂ and GaF₃ from their metals' oxides and F₂, with O₂ given off, were compared with measured ones, at 298 K and with r²SCAN's harmonic modes. HSE06's were 2.5% off (0.05 eV for each F; a root mean square), within our bar of 0.2 eV, r²SCAN's and DD-PBE0's 3%, and HISS's 6%. HSE06's gap of amorphous InGaZnO₄ is 21% under measured ones, and DD-PBE0's and HISS's are 8 to 9% over.", "cell": {"atoms": "In24 Ga24 Zn24 O96", "side_Å": 12.91, "film's_density_g/cm³": 5.75}, "site": "cell 5, site 122, an O that was chosen at random, apart from its cell's others", "cell's_gap_eV": {"r²SCAN": 0.95, "HSE06": 2.08, "DD-PBE0": 3.06, "HISS": 2.93, "HSE06, relaxed": 2.19}, "calculated_static_permittivity_in_the_correction": 12.3, "charges": [{"charge": "−1", "starting_structures": "45", "it_is": "a fluoride ion", "its_anions": [{"atom": "F", "its_metals_(and_how_many_O_each_has)": "Zn at 2.04 Å (3 O), In at 2.15 Å (5 O)", "Bader_charge_e": -0.79}], "from_the_chosen_site_Å": 3.38, "film's_change": {"furthest_move": "O by 0.97 Å", "move_over_0.5_Å": "1 O", "bonds_broken": "1 Zn–O", "bonds_made": "1 Zn–O"}, "atoms_within_3.5_Å_xyz": "F 0.00 0.00 0.00; Zn -1.85 -0.84 0.04; In 0.79 0.44 1.95; Ga 0.05 -0.56 -2.52; O -1.30 -1.50 -1.71; O -1.39 2.52 -0.18; O 1.09 -1.65 2.11; O -1.21 0.43 2.59; O 1.83 -0.03 -2.33; O 2.75 0.72 0.92; O 1.26 2.76 -0.68; O -0.61 1.11 -2.93; In -2.37 1.68 1.45; O -2.12 -2.22 1.32; O 0.39 2.64 2.06; O -3.36 0.31 0.27; Ga 0.41 2.50 -2.31; Zn 1.58 -3.08 0.42", "its_own_atoms'_wavenumbers_cm⁻¹": [373, 272, 170], "formation_energy_eV": {"r²SCAN": -3.58, "HSE06": -3.54, "DD-PBE0": -3.99, "HISS": -4.18, "HSE06, relaxed": -3.58}, "of_which_the_images'_correction_in_r²SCAN_eV": 0.11, "to_add_for_a_free_energy_eV": {"against": "1 bar of F₂", "100 °C": 0.32, "250 °C": 0.44}}], "note_on_the_runs": "A run of rough relaxations has up to four, with the time of all and the steps of the longest.", "run_times": ["rough r²SCAN relaxations of a search, in our DFT code, 13 runs (168 to 169 atoms): 115 to 1,856 s each on 4 vCPUs (AMD EPYC, Intel Xeon).", "relaxations with a learned potential, and not DFT (169 atoms): 7 s on one shared H100.", "r²SCAN relaxation and single point, in our DFT code, 3 runs (168 to 169 atoms): 245 to 346 s each on 8 vCPUs (AMD EPYC, Intel Xeon).", "single points in HSE06, DD-PBE0, HISS, with the search for lower states, in our DFT code (169 atoms): 50 s on one H100.", "HSE06 relaxation and single point, in our DFT code (169 atoms): 24 s on one H100.", "r²SCAN force constants by finite differences, in our DFT code, 2 runs (168 to 169 atoms): 159 to 338 s each on 8 vCPUs (AMD EPYC, Intel Xeon).", "the molecule F₂ in each method, with its modes, in our DFT code (2 atoms): 166 s on 8 vCPUs (AMD EPYC).", "rough r²SCAN relaxations of a search, in our DFT code (168 atoms): 64 s on 8 vCPUs (AMD EPYC).", "single points in HSE06, DD-PBE0, HISS, with the search for lower states, in our DFT code (168 atoms): 44 s on one H200.", "HSE06 relaxation and single point, in our DFT code (168 atoms): 24 s on one H200.", "single points in r²SCAN, HSE06, DD-PBE0, HISS, with the search for lower states, in our DFT code (168 atoms): 119 s on one H200.", "single points in HSE06, with the search for lower states, in our DFT code (168 atoms): 36 s on one H200."]}